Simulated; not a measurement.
{"title": "H* + H* → H₂(g), at an adatom and the nearest rest atom (N–H and Ga–H) on H-covered GaN(0001)-2×2 with N adatoms", "sort": "recombinative desorption", "process": "epitaxy on GaN from the vapour, or its doping, pretreatment or contamination", "equation": "H* + H* → H₂(g)", "surface": "H-covered GaN(0001)-2×2 with N adatoms: the face that ends in Ga, with one adatom over a hollow and one rest atom in each 2×2 unit. Each dangling bond bears H. The site is an adatom and the nearest rest atom (N and Ga), which each bear H. In the equation, * marks a group on the surface.", "series": [{"series": "recombinative desorption, as the face changes (reaction: H* + H* → H₂(g); crystal: GaN; cover of the other sites: H)", "what_changes": "the face", "here": "(0001)-2×2 with N adatoms, at an adatom and the nearest rest atom (N–H and Ga–H)"}, {"series": "recombinative desorption, as the reaction changes (crystal: GaN; face: (0001)-2×2 with N adatoms; cover of the other sites: H; site: an adatom and the nearest rest atom)", "what_changes": "the reaction", "here": "H* + H* → H₂(g), at an adatom and the nearest rest atom (N–H and Ga–H)"}, {"series": "recombinative desorption, as the crystal changes (reaction: H* + H* → H₂(g); face: (0001)-2×2 with N adatoms; cover of the other sites: H; site: an adatom and the nearest rest atom)", "what_changes": "the crystal", "here": "GaN, at an adatom and the nearest rest atom (N–H and Ga–H)"}], "method": {"slab": "The slab has 8 atomic layers, and was built at the bulk's r²SCAN+rVV10 lattice constants. Its lowest two layers are held, as is the underside's ending of H on three dangling bonds in four and BF₃ on the fourth. The top's reconstruction and cover were chosen, and weren't tested against others. For this record DFT relaxed all but the 45 held atoms of the slab's 126 (Ga₄₈B₃N₅₁H₁₅F₉), in a periodic cell of 11.01 by 11.01 Å at 120° (1.05 nm²) that is 25 Å high.", "dft": "Plane-wave PAW DFT in our DFT code, with a cutoff of 570 eV (around which the plane waves fade out), a 2×2 mesh of k-points shifted from Γ by 0.5 and 0.5 of a step, Gaussian smearing of 0.02 eV and a dipole correction. Each gas is one molecule in a box, at the same cutoff. Structures were converged on r²SCAN+rVV10's own forces, to 0.03 eV/Å unless a doubt says otherwise, by our optimiser, in which a learned potential only chooses the next point. Each energy is then a single point with a search for lower electronic states, magnetic ones included. The values in HSE06-D3(BJ), rev-vdW-DF2, RPBE and ωB97M-V are such single points on r²SCAN+rVV10's structures, and not those methods' own minima or saddles. RPBE has no dispersion term, so can put a state that dispersion binds, as it does a large adsorbed molecule, far too high.", "search": "Paths were searched with the potential PET-MAD (PET-MAD-S 1.6, learned from r²SCAN without spin), with D3(BJ) added. From 1 choice of reacting atoms it relaxed 95 poses with the bonds half made, tried to climb from 1 of them to saddles, and drove the bonds from 10 other starts, and found 11 paths, repeats included. One of the lowest paths was then tried in DFT. Each saddle has a negative curvature in DFT, and was followed down on both sides. A lower path, or another reaction altogether, may exist.", "zero_point_terms": "They are harmonic, from the vibrations of 10 atoms at and around the reacting bonds, with all the others held. Each is for r²SCAN+rVV10's own states, and needn't suit a method whose value is between others."}, "known_errors": ["This sort of step missed our check against measurements. Against 6 measured barriers to the desorption of H₂ from Si, Ge and diamond, and of HCl and HBr from Ge, with zero-point terms added and the lowest of our mechanisms for each, r²SCAN+rVV10 was off by 0.33 eV on average (15% of their mean size), and too high in 4. On the same structures the error was 0.34 eV (15%) in HSE06-D3(BJ), 0.43 eV (19%) in rev-vdW-DF2, 0.49 eV (21%) in RPBE. Of 8 differences over 0.3 eV between those cases, r²SCAN+rVV10 had the right sign in 8, and was off by 0.63 eV (39%) on average. Most of the references rest on desorption peaks with an assumed prefactor, and are uncertain by about 15%. The largest misses, on diamond, are each for one mechanism. ", "In 94 random steps of this kind, a second search with two to four times the tries found a path more than 0.1 eV lower, or one with no barrier, in 6, where barriers averaged 1.0 eV. Six slower ones hadn't ended, and neither search can find a mechanism that wasn't among its routes.", "On our structures, mostly of non-metals, VASP's single points repeated 133 of r²SCAN+rVV10's barriers to 0.008 eV on average (1% of their mean size), and 159 reaction energies to 0.012 eV (1%). A finer k-mesh moved such values by under 0.01 eV on average (under 1%), and by 0.17 eV at most.", "Energies are electronic ones, extrapolated to no smearing, with no zero-point, thermal or entropy terms and no spin–orbit coupling. They hold for this slab and coverage, and the slab's size wasn't varied for this case."], "reacting_bonds": {"site_and_mechanism": "the two groups join and leave", "bonds_to_form": ["H125–H126"], "bonds_to_break": ["N119–H125", "Ga3–H126"]}, "outcome": "One saddle was found on the path.", "values": [{"quantity": "barrier", "definition": "The energy of the saddle less that of the surface before the step.", "eV": {"r²SCAN+rVV10": 3.11, "HSE06-D3(BJ)": 3.2, "rev-vdW-DF2": 2.89, "RPBE": 2.88, "ωB97M-V": 3.44}, "agreement": "The slab's 4 methods with dispersion span 0.55 eV, or 18% of r²SCAN+rVV10's value.", "zero_point_term_to_add_eV": {"r²SCAN+rVV10": -0.16}}, {"quantity": "reverse barrier", "definition": "The energy of the saddle less that of the path's end.", "eV": {"r²SCAN+rVV10": 0.24, "HSE06-D3(BJ)": 0.25, "rev-vdW-DF2": 0.23, "RPBE": 0.31, "ωB97M-V": 0.43}, "agreement": "The slab's 4 methods with dispersion span 0.20 eV, or 83% of r²SCAN+rVV10's value.", "zero_point_term_to_add_eV": {"r²SCAN+rVV10": -0.02}}, {"quantity": "reaction energy", "definition": "The energy of the products apart less that of the surface before the step. It's negative where the step releases energy. The surface after is the lowest of 2 relaxed forms.", "eV": {"r²SCAN+rVV10": 3.05, "HSE06-D3(BJ)": 3.14, "rev-vdW-DF2": 2.79, "RPBE": 2.55, "ωB97M-V": 3.21}, "agreement": "The slab's 4 methods with dispersion agree on the sign, and span 0.42 eV, or 14% of r²SCAN+rVV10's value. RPBE, without dispersion, has the same sign as r²SCAN+rVV10.", "zero_point_term_to_add_eV": {"r²SCAN+rVV10": -0.22}}, {"quantity": "reaction energy before anything leaves", "definition": "The energy of the path's end less that of the surface before the step.", "eV": {"r²SCAN+rVV10": 2.87, "HSE06-D3(BJ)": 2.95, "rev-vdW-DF2": 2.65, "RPBE": 2.57, "ωB97M-V": 3.01}, "agreement": "The slab's 4 methods with dispersion agree on the sign, and span 0.36 eV, or 13% of r²SCAN+rVV10's value. RPBE, without dispersion, has the same sign as r²SCAN+rVV10.", "zero_point_term_to_add_eV": {"r²SCAN+rVV10": -0.14}}, {"quantity": "desorption energy of what leaves", "definition": "The energy of the products apart less that of the path's end. It includes the surface's relaxation afterwards, and no barrier to it was searched for.", "eV": {"r²SCAN+rVV10": 0.17, "HSE06-D3(BJ)": 0.19, "rev-vdW-DF2": 0.13, "RPBE": -0.02, "ωB97M-V": 0.2}, "agreement": "The slab's 4 methods with dispersion agree on the sign, and span 0.07 eV, or 41% of r²SCAN+rVV10's value.", "zero_point_term_to_add_eV": {"r²SCAN+rVV10": -0.08}}], "rate_constants": {"about": "log₁₀ of rates in s⁻¹ over one saddle at one site, by harmonic transition-state theory. Each takes its method's energies, and r²SCAN+rVV10's quantum vibrations of the atoms that the zero-point terms cover, with those under 50 cm⁻¹ raised to that. The spread is that of the methods with dispersion. It isn't the whole error, since tunnelling, other paths, anharmonic motion and the other atoms' entropy are left out. None is given where a barrier is too low for the theory, or from a molecule that the method binds by under 3kT. They haven't been checked against measurements, and aren't rates of growth or etching.", "tables": [{"of": "From the surface before the step over the saddle.", "rates": [{"celsius": 700, "log10_per_second": {"r²SCAN+rVV10": -2.1, "HSE06-D3(BJ)": -2.5, "rev-vdW-DF2": -0.9, "RPBE": -0.9, "ωB97M-V": -3.8}, "spread_in_decades": 2.9}, {"celsius": 900, "log10_per_second": {"r²SCAN+rVV10": 0.6, "HSE06-D3(BJ)": 0.2, "rev-vdW-DF2": 1.6, "RPBE": 1.6, "ωB97M-V": -0.8}, "spread_in_decades": 2.4}, {"celsius": 1100, "log10_per_second": {"r²SCAN+rVV10": 2.5, "HSE06-D3(BJ)": 2.2, "rev-vdW-DF2": 3.3, "RPBE": 3.3, "ωB97M-V": 1.3}, "spread_in_decades": 2.0}]}]}, "states": {"about": "All of these are r²SCAN+rVV10's, unless a key names another method. An atom's number is its place in the cell, and a bonded neighbour is any atom within about 1.3 times the sum of the covalent radii, which at a saddle can be a mere contact. Energies count from the surface before the step, with any arriving gas far away. An imaginary wavenumber is from DFT's curvature along a direction that the optimiser's model gave, so its size is a lower limit. Stiff vibrations are the harmonic ones above 1300 cm⁻¹, of the atoms around the reacting bonds alone. A slab's gap and edges are those of the whole thin slab at its k-points, surface states and underside included, so they aren't the material's own. Those points omit Γ, so they can overstate even the slab's gap, and serve only to compare states. Where a molecule has no bound empty level, its LUMO is a state of its box. The dipole is the whole cell's, and is positive where its positive end is on top.", "in_order": [{"state": "the surface before the step", "is": "a minimum", "energy_eV": 0.0, "lengths_Å": {"H125–H126": 3.74, "N119–H125": 1.02, "Ga3–H126": 1.58}, "stiff_vibrations_per_cm": [1858, 3513], "bonded_neighbours_Å": {"Ga3": "H126 1.58, N17 1.94, N13 1.94, N15 1.94", "N119": "H125 1.02, Ga10 2.06, Ga7 2.06, Ga6 2.06", "H125": "N119 1.02", "H126": "Ga3 1.58"}, "bader_charges_e": {"Ga3": 1.52, "N119": -1.41, "H125": 0.37, "H126": -0.44}, "gap_eV": {"r²SCAN+rVV10": 2.74, "HSE06-D3(BJ)": 3.58}, "band_edges_from_the_vacuum_eV": {"r²SCAN+rVV10": {"highest_filled": -5.55, "lowest_empty": -2.81}, "HSE06-D3(BJ)": {"highest_filled": -6.02, "lowest_empty": -2.44}}, "dipole_e_Å": 1.57}, {"state": "the path's start", "is": "a minimum", "energy_eV": 0.0, "lengths_Å": {"H125–H126": 3.74, "N119–H125": 1.02, "Ga3–H126": 1.58}}, {"state": "the saddle", "is": "a saddle", "energy_eV": 3.11, "lengths_Å": {"H125–H126": 0.89, "N119–H125": 1.63, "Ga3–H126": 2.21}, "angles_deg": {"N119–H125–H126": 157, "Ga3–H126–H125": 121}, "imaginary_wavenumber_per_cm": 577, "stiff_vibrations_per_cm": [2097], "bonded_neighbours_Å": {"Ga3": "N17 1.85, N13 1.88, N15 1.88", "N119": "Ga7 1.99, Ga6 1.99, Ga10 2.10", "H125": "H126 0.89", "H126": "H125 0.89"}, "bader_charges_e": {"Ga3": 1.57, "N119": -1.43, "H125": 0.22, "H126": -0.31}, "gap_eV": {"r²SCAN+rVV10": 1.73, "HSE06-D3(BJ)": 2.56}, "dipole_e_Å": 1.3}, {"state": "the path's end", "is": "a minimum", "energy_eV": 2.87, "lengths_Å": {"H125–H126": 0.75, "N119–H125": 2.75, "Ga3–H126": 2.69}, "stiff_vibrations_per_cm": [4217], "bonded_neighbours_Å": {"Ga3": "N17 1.83, N15 1.85, N13 1.85", "N119": "Ga6 1.97, Ga7 1.97, Ga10 1.99", "H125": "H126 0.75", "H126": "H125 0.75"}, "bader_charges_e": {"Ga3": 1.61, "N119": -1.47, "H125": 0.05, "H126": -0.06}, "gap_eV": {"r²SCAN+rVV10": 1.36, "HSE06-D3(BJ)": 2.26}, "dipole_e_Å": 1.3}, {"state": "the surface after the step", "is": "a minimum", "bonded_neighbours_Å": {"Ga3": "N17 1.83, N15 1.85, N13 1.85", "N119": "Ga7 1.97, Ga6 1.97, Ga10 1.98"}, "bader_charges_e": {"Ga3": 1.59, "N119": -1.47}, "gap_eV": {"r²SCAN+rVV10": 1.24, "HSE06-D3(BJ)": 2.12}, "band_edges_from_the_vacuum_eV": {"r²SCAN+rVV10": {"highest_filled": -4.67, "lowest_empty": -3.44}, "HSE06-D3(BJ)": {"highest_filled": -5.19, "lowest_empty": -3.06}}, "dipole_e_Å": 1.26}, {"state": "the leaving gas", "is": "a molecule of H₂", "lengths_Å": {"H125–H126": 0.74}, "stiff_vibrations_per_cm": [4433], "bonded_neighbours_Å": {"H125": "H126 0.74", "H126": "H125 0.74"}, "bader_charges_e": {"H125": 0.0, "H126": 0.0}, "homo_lumo_gap_eV": {"r²SCAN+rVV10": 10.91, "HSE06-D3(BJ)": 11.49}}]}, "structures": {"about": "Positions in Å of the reacting groups and the atoms that hold them, with the vacuum along +z. The slab is periodic in its plane, so two bonded atoms may be printed a cell apart. The minima and saddles are r²SCAN+rVV10's.", "the path's start": "Ga3 0.92 1.59 16.42; Ga6 3.59 3.32 16.45; Ga7 1.08 4.77 16.45; Ga10 3.59 6.21 16.45; N13 1.81 0.04 15.68; N15 -0.87 1.59 15.68; N17 1.81 3.14 15.68; N119 2.75 4.77 17.66; H125 2.75 4.77 18.68; H126 0.92 1.59 17.99", "the saddle": "Ga3 0.95 1.64 16.15; Ga6 3.57 3.34 16.46; Ga7 1.10 4.76 16.46; Ga10 3.54 6.12 16.56; N13 1.81 0.03 15.71; N15 -0.88 1.58 15.71; N17 1.82 3.16 15.56; N119 2.65 4.60 17.69; H125 1.88 3.26 18.20; H126 1.44 2.49 18.13", "the path's end": "Ga3 0.92 1.59 15.95; Ga6 3.58 3.38 16.55; Ga7 1.14 4.79 16.55; Ga10 3.55 6.14 16.55; N13 1.83 0.00 15.68; N15 -0.91 1.58 15.68; N17 1.82 3.15 15.65; N119 2.74 4.74 17.70; H125 1.42 2.47 18.55; H126 1.05 1.82 18.63"}, "run_times": ["relaxations with the learned potential PET-MAD and D3(BJ) (126 atoms): 47 s on 8 vCPUs (AMD EPYC).", "search for the step's paths with the learned potential PET-MAD and D3(BJ) (126 atoms): 563 s on 16 vCPUs (Intel Xeon).", "r²SCAN+rVV10 relaxation in our DFT code, with the learned potential PET-MAD choosing the steps, 3 runs (124 to 126 atoms): 84 to 230 s each on 16 vCPUs (AMD EPYC).", "r²SCAN+rVV10 single point in our DFT code, with a search for lower electronic states, 7 runs (124 to 126 atoms): 159 to 455 s each on 16 vCPUs (AMD EPYC, Intel Xeon).", "r²SCAN+rVV10 search for saddles and their ends in our DFT code, with the learned potential PET-MAD choosing the steps (126 atoms): 1,772 s on 16 vCPUs (AMD EPYC).", "r²SCAN+rVV10 relaxation of a molecule in our DFT code, with the learned potential PET-MAD choosing the steps (2 atoms): 30 s on 8 vCPUs (Intel Xeon).", "r²SCAN+rVV10 single point of a molecule in our DFT code, with a search for lower electronic states (2 atoms): 31 s on 8 vCPUs (AMD EPYC).", "rev-vdW-DF2 single point of a molecule in our DFT code, with a search for lower electronic states (2 atoms): 17 s on 8 vCPUs (AMD EPYC).", "RPBE single point of a molecule in our DFT code, with a search for lower electronic states (2 atoms): 9 s on 8 vCPUs (AMD EPYC).", "HSE06-D3(BJ) single point of a molecule in our DFT code, with a search for lower electronic states (2 atoms): 16 s on 8 vCPUs (AMD EPYC).", "ωB97M-V single point of a molecule in our DFT code, with a search for lower electronic states (2 atoms): 41 s on 8 vCPUs (AMD EPYC).", "rev-vdW-DF2 single point in our DFT code, with a search for lower electronic states (126 atoms): 98 s on 16 vCPUs (AMD EPYC).", "RPBE single point in our DFT code, with a search for lower electronic states (126 atoms): 136 s on 16 vCPUs (AMD EPYC).", "HSE06-D3(BJ) single point in our DFT code, with a search for lower electronic states (126 atoms): 24 s on one H200.", "ωB97M-V single point in our DFT code, with a search for lower electronic states (126 atoms): 61 s on one H100.", "rev-vdW-DF2 single points on 3 structures in our DFT code, with a search for lower electronic states (126 atoms): 446 s on 16 vCPUs (AMD EPYC).", "RPBE single points on 3 structures in our DFT code, with a search for lower electronic states (126 atoms): 494 s on 16 vCPUs (AMD EPYC).", "HSE06-D3(BJ) single points on 3 structures in our DFT code, with a search for lower electronic states (126 atoms): 74 s on one H100.", "ωB97M-V single points on 3 structures in our DFT code, with a search for lower electronic states (126 atoms): 185 s on one H200.", "r²SCAN+rVV10 force constants by finite differences in our DFT code, 4 runs (124 to 126 atoms): 836 to 1,131 s each on 16 vCPUs (AMD EPYC).", "r²SCAN+rVV10 force constants by finite differences in our DFT code (2 atoms): 39 s on 8 vCPUs (AMD EPYC)."]}